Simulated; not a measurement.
{"material": "amorphous Ge₀.₇Si₀.₃O₂ on Ge₇Sn", "family": "amorphous insulators on silicon, germanium and other cubic channels", "design": {"channel": "Ge7Sn", "host": "Ge", "guest": "Si", "share": 0.3, "nitrogen": 0}, "what": "one periodic stack of amorphous Ge₀.₇Si₀.₃O₂ and Ge₇Sn(001), with two interfaces", "formula": "Sn12Ge111O116Si15", "method": "A stack is periodic, with two abrupt interfaces on Ge₇Sn(001), and has no native oxide, interlayer, hydrogen or fixed charge. The insulator has just enough extra anions to take the electrons of the faces' cut bonds. The channel is an unstrained, ordered cell of eight atoms, and not a random alloy. The insulator was melted and quenched between the faces by the learned potential PET-MAD, with every mass set to 25 u, under restraints that keep the channel whole, its back bonds free of anions, the anions apart and the film unpolarised. Then r²SCAN relaxed it for up to about eight steps at one k-point, with the channel's inner planes held, and lined up the two sides by the potentials at their atoms. The insulator's edges are medians over 6 cells of the glass alone, which PET-MAD quenched and r²SCAN relaxed. They are from PBE0 with 1/ε∞ of exact exchange, in one snapshot of PET-MAD's zero-point and 300 K vibrations. The channel's edges are HSE06's at r²SCAN's lattice, with the valence edge raised as spin–orbit coupling raises r²SCAN's. The code is our DFT code, but for the channel's lattice and spin–orbit shift and the glass's ε∞, which are VASP's.", "check_against_measurements": {"summary": "This method failed its check, against internal photoemission from one group on 12 channels and photoemission from seven groups on silicon. Between channels, a change in the insulator's conduction edge over the channel's valence edge was 0.68 eV off (root mean square), where 0.5 was allowed and predicting no change gives 0.70. A change of insulator was 0.69 eV off for electrons, against 0.64, and 0.87 for holes, against 0.92. Without silica, both were about twice as far off as predicting no change. Against internal photoemission, the conduction edges of insulators other than silica lay 0.5 eV too low on silicon, on average, and 0.5 eV too high on germanium. Barriers for holes were 0.7 eV too high on average, and Al₂O₃'s and HfO₂'s on silicon 0.9 to 2.3 eV too high. Nine of the alloy channels weren't compared, SiGe among them. The channel's gap, which the barrier for electrons subtracts, is unchecked, as are the density, the permittivity and the bonds.", "properties": {}}, "caveats": ["The potential feels no long-range field, and it sets where the ions near the interface end up, and so the interface's dipole. Melting eight pairs again in r²SCAN moved their mean barriers by up to 0.7 eV, and the standard errors leave that out.", "A stack has a gap if r²SCAN gives it over 0.3 eV at its one k-point. The others are averaged in, and the mean is unsound if they are the majority.", "By our own rule, a cell is partly crystallised if its cations' strongest Bragg peak is over half a perfect crystal's. Glassy ones have 0.15 to 0.4 of it, and some lie between.", "The hybrid's gaps of these glasses can miss those of real films by about 2 eV either way. Silica's is 9.9 eV against a measured 8.9 (Afanas'ev and Stesmans, 2000)."], "caution": "Some of these results are doubtful; see the notes after them.", "this_stack": {"electron_barrier_ev": 1.681, "hole_barrier_ev": 5.746, "r2scan_gap_at_one_k_point_ev": 0.283}, "mean_of_all_stacks": {"electron_barrier_ev": 2.435, "hole_barrier_ev": 4.993, "percent_with_a_gap": 50.0}, "partly_crystallised": false, "strongest_bragg_peak_of_the_cations": 0.151, "mean_atom_of_the_channel_faces": {"bonds_to_insulator_anions": 1.938, "bonds_to_insulator_cations": 0.0, "bonds_along_the_face": 0.0, "share_with_under_four_bonds": 0.062}, "largest_force_left_ev_angstrom": 0.146, "quench_ps": 14.4, "structure_from_learned_potential": {"lattice_angstrom": [[11.592, 0.0, 0.0], [0.0, 11.592, 0.0], [0.0, 0.0, 34.987]], "sites_fractional": [["Ge", 0.9844, 0.9452, 0.4125], ["Ge", 0.2661, 0.232, 0.4219], ["Ge", 0.0252, 0.4802, 0.4283], ["Ge", 0.2595, 0.7773, 0.404], ["Ge", 0.552, 0.004, 0.4195], ["Ge", 0.7368, 0.2354, 0.42], ["Ge", 0.543, 0.5055, 0.4298], ["Ge", 0.7197, 0.7355, 0.4216], ["Ge", 0.1375, 0.3667, 0.3794], ["Sn", 0.4015, 0.1195, 0.3765], ["Ge", 0.1291, 0.8844, 0.3655], ["Sn", 0.3877, 0.6063, 0.3814], ["Ge", 0.6362, 0.3841, 0.3776], ["Sn", 0.8862, 0.1217, 0.3777], ["Ge", 0.6356, 0.8676, 0.3728], ["Sn", 0.9035, 0.6447, 0.3882], ["Ge", 0.0097, 0.2551, 0.3338], ["Ge", 0.2591, 0.0091, 0.3304], ["Ge", 0.0051, 0.7507, 0.3302], ["Ge", 0.2472, 0.4956, 0.3341], ["Ge", 0.5132, 0.2618, 0.333], ["Ge", 0.7514, 0.9997, 0.3323], ["Ge", 0.5002, 0.7501, 0.3338], ["Ge", 0.7638, 0.5083, 0.3361], ["Ge", 0.125, 0.125, 0.2913], ["Ge", 0.375, 0.375, 0.2913], ["Ge", 0.125, 0.625, 0.2913], ["Ge", 0.375, 0.875, 0.2913], ["Ge", 0.625, 0.125, 0.2913], ["Ge", 0.875, 0.375, 0.2913], ["Ge", 0.625, 0.625, 0.2913], ["Ge", 0.875, 0.875, 0.2913], ["Ge", 0.0041, 0.9959, 0.2512], ["Ge", 0.2459, 0.2541, 0.2512], ["Ge", 0.0041, 0.4959, 0.2512], ["Ge", 0.2459, 0.7541, 0.2512], ["Ge", 0.5041, 0.9959, 0.2512], ["Ge", 0.7459, 0.2541, 0.2512], ["Ge", 0.5041, 0.4959, 0.2512], ["Ge", 0.7459, 0.7541, 0.2512], ["Ge", 0.125, 0.375, 0.2084], ["Sn", 0.375, 0.125, 0.2084], ["Ge", 0.125, 0.875, 0.2084], ["Sn", 0.375, 0.625, 0.2084], ["Ge", 0.625, 0.375, 0.2084], ["Sn", 0.875, 0.125, 0.2084], ["Ge", 0.625, 0.875, 0.2084], ["Sn", 0.875, 0.625, 0.2084], ["Ge", 0.0041, 0.2541, 0.1657], ["Ge", 0.2459, 0.9959, 0.1657], ["Ge", 0.0041, 0.7541, 0.1657], ["Ge", 0.2459, 0.4959, 0.1657], ["Ge", 0.5041, 0.2541, 0.1657], ["Ge", 0.7459, 0.9959, 0.1657], ["Ge", 0.5041, 0.7541, 0.1657], ["Ge", 0.7459, 0.4959, 0.1657], ["Ge", 0.125, 0.125, 0.1256], ["Ge", 0.375, 0.375, 0.1256], ["Ge", 0.125, 0.625, 0.1256], ["Ge", 0.375, 0.875, 0.1256], ["Ge", 0.625, 0.125, 0.1256], ["Ge", 0.875, 0.375, 0.1256], ["Ge", 0.625, 0.625, 0.1256], ["Ge", 0.875, 0.875, 0.1256], ["Ge", 0.9997, 0.0016, 0.0875], ["Ge", 0.2537, 0.2515, 0.0812], ["Ge", 0.0058, 0.4918, 0.0879], ["Ge", 0.2485, 0.7578, 0.0849], ["Ge", 0.5056, 0.9989, 0.0805], ["Ge", 0.7418, 0.2546, 0.0846], ["Ge", 0.496, 0.4992, 0.0852], ["Ge", 0.7463, 0.7541, 0.0879], ["Ge", 0.1238, 0.3833, 0.0433], ["Sn", 0.3802, 0.1244, 0.0307], ["Ge", 0.1291, 0.8916, 0.0466], ["Sn", 0.3764, 0.633, 0.04], ["Ge", 0.6133, 0.3734, 0.0442], ["Sn", 0.8644, 0.1155, 0.0427], ["Ge", 0.6426, 0.8732, 0.0422], ["Sn", 0.8722, 0.6184, 0.0482], ["Ge", 0.0165, 0.2348, 0.0068], ["Ge", 0.2112, 0.016, 0.9921], ["Ge", 0.0011, 0.7632, 0.014], ["Ge", 0.1991, 0.5488, 0.0035], ["Ge", 0.516, 0.269, 0.9893], ["Ge", 0.7939, 0.9511, 0.9955], ["Ge", 0.546, 0.7298, 0.0024], ["Ge", 0.7264, 0.5083, 0.0066], ["O", 0.6666, 0.153, 0.5433], ["O", 0.4454, 0.6086, 0.9303], ["O", 0.7581, 0.594, 0.654], ["O", 0.5355, 0.2234, 0.4839], ["O", 0.9009, 0.4086, 0.4452], ["O", 0.9973, 0.6685, 0.8399], ["O", 0.3045, 0.3132, 0.7441], ["O", 0.3909, 0.0731, 0.5096], ["O", 0.8643, 0.3628, 0.9011], ["O", 0.7317, 0.6123, 0.5143], ["O", 0.517, 0.1845, 0.6107], ["Ge", 0.8256, 0.2947, 0.7278], ["Ge", 0.4705, 0.466, 0.9195], ["O", 0.4729, 0.4624, 0.5796], ["O", 0.9125, 0.4268, 0.5201], ["Ge", 0.6559, 0.0905, 0.9275], ["Si", 0.0563, 0.9299, 0.6002], ["Ge", 0.2966, 0.8842, 0.6393], ["Ge", 0.1274, 0.0411, 0.7564], ["Ge", 0.9165, 0.3092, 0.4872], ["O", 0.6884, 0.9986, 0.6042], ["O", 0.0377, 0.5018, 0.6953], ["Ge", 0.0548, 0.7483, 0.5366], ["O", 0.6233, 0.1905, 0.9645], ["O", 0.2612, 0.8602, 0.4465], ["Si", 0.7352, 0.3189, 0.6482], ["O", 0.6769, 0.8675, 0.7635], ["Ge", 0.4981, 0.9432, 0.868], ["O", 0.3092, 0.4788, 0.5248], ["Ge", 0.2451, 0.8998, 0.9058], ["Ge", 0.7293, 0.8972, 0.8109], ["O", 0.7152, 0.3669, 0.8416], ["O", 0.2154, 0.4994, 0.956], ["Si", 0.4414, 0.7467, 0.9237], ["O", 0.1824, 0.9747, 0.9446], ["O", 0.9911, 0.4747, 0.9504], ["Si", 0.1046, 0.5155, 0.9277], ["O", 0.4188, 0.0754, 0.7505], ["Ge", 0.3419, 0.7024, 0.7501], ["O", 0.9409, 0.2609, 0.9637], ["O", 0.4079, 0.9848, 0.6419], ["Si", 0.0665, 0.6116, 0.6677], ["O", 0.1952, 0.9322, 0.6065], ["O", 0.2265, 0.9874, 0.7899], ["O", 0.1026, 0.6653, 0.993], ["O", 0.1553, 0.8393, 0.5149], ["O", 0.6072, 0.7717, 0.6019], ["O", 0.2655, 0.6658, 0.48], ["O", 0.0079, 0.0361, 0.5754], ["O", 0.1891, 0.1013, 0.433], ["Si", 0.7341, 0.8123, 0.7252], ["O", 0.737, 0.8067, 0.4664], ["O", 0.8343, 0.8989, 0.7071], ["O", 0.7788, 0.4242, 0.9687], ["O", 0.7553, 0.2237, 0.616], ["O", 0.1347, 0.8484, 0.8749], ["O", 0.2003, 0.6326, 0.6648], ["Ge", 0.6515, 0.1389, 0.5922], ["O", 0.4051, 0.6753, 0.7068], ["O", 0.651, 0.9316, 0.8509], ["O", 0.1335, 0.1102, 0.5178], ["O", 0.1184, 0.3273, 0.6463], ["O", 0.5321, 0.0325, 0.9087], ["O", 0.2419, 0.877, 0.6869], ["Ge", 0.7855, 0.4896, 0.5359], ["O", 0.7456, 0.9879, 0.9496], ["O", 0.0189, 0.2335, 0.4587], ["O", 0.3054, 0.7782, 0.9283], ["O", 0.2367, 0.4027, 0.817], ["O", 0.002, 0.9391, 0.6438], ["O", 0.1966, 0.1175, 0.7195], ["Ge", 0.1338, 0.8138, 0.7137], ["O", 0.342, 0.9737, 0.8785], ["Si", 0.8531, 0.54, 0.6264], ["Ge", 0.0053, 0.3694, 0.6739], ["O", 0.926, 0.2009, 0.5267], ["Si", 0.8602, 0.6526, 0.8344], ["Ge", 0.3594, 0.6355, 0.6608], ["O", 0.9624, 0.267, 0.7066], ["O", 0.4511, 0.3766, 0.9595], ["O", 0.3568, 0.7516, 0.6282], ["O", 0.4011, 0.8192, 0.7736], ["O", 0.6257, 0.3977, 0.6399], ["O", 0.1173, 0.4784, 0.4702], ["Ge", 0.5341, 0.5248, 0.7925], ["O", 0.7968, 0.5941, 0.8718], ["O", 0.1342, 0.1484, 0.993], ["O", 0.9422, 0.7265, 0.5049], ["O", 0.5245, 0.946, 0.4649], ["O", 0.8097, 0.6952, 0.7348], ["Ge", 0.7771, 0.5645, 0.7558], ["O", 0.3133, 0.262, 0.4697], ["O", 0.3767, 0.4849, 0.6528], ["O", 0.0309, 0.1331, 0.7782], ["Ge", 0.1972, 0.553, 0.5042], ["O", 0.8437, 0.9943, 0.8039], ["O", 0.7756, 0.8433, 0.5462], ["Ge", 0.656, 0.8836, 0.5731], ["Ge", 0.336, 0.1733, 0.7243], ["O", 0.4694, 0.9973, 0.8206], ["O", 0.2662, 0.172, 0.6195], ["O", 0.5099, 0.8034, 0.9603], ["Ge", 0.6534, 0.2656, 0.5103], ["O", 0.5797, 0.5739, 0.8362], ["Ge", 0.3763, 0.969, 0.7843], ["Si", 0.0356, 0.1488, 0.5491], ["O", 0.5973, 0.6492, 0.432], ["O", 0.0807, 0.6465, 0.9145], ["O", 0.7287, 0.2662, 0.6907], ["O", 0.0206, 0.807, 0.5811], ["O", 0.3783, 0.8453, 0.5112], ["Ge", 0.2502, 0.4766, 0.8613], ["O", 0.8144, 0.53, 0.5835], ["O", 0.6371, 0.6158, 0.986], ["O", 0.4841, 0.3812, 0.7949], ["Si", 0.4651, 0.9539, 0.5067], ["O", 0.4104, 0.2029, 0.6825], ["Ge", 0.6672, 0.7196, 0.6454], ["Ge", 0.8006, 0.2699, 0.8683], ["O", 0.0087, 0.9784, 0.4618], ["Ge", 0.7936, 0.7493, 0.5078], ["Si", 0.3615, 0.4023, 0.5586], ["O", 0.1905, 0.7131, 0.7465], ["Ge", 0.5091, 0.4837, 0.6272], ["O", 0.8265, 0.4444, 0.7317], ["O", 0.8024, 0.7707, 0.8222], ["O", 0.7312, 0.1586, 0.891], ["O", 0.7658, 0.2615, 0.4743], ["O", 0.9126, 0.8136, 0.4141], ["O", 0.089, 0.2444, 0.5778], ["O", 0.9063, 0.8498, 0.9846], ["O", 0.6623, 0.1045, 0.4295], ["Si", 0.1859, 0.2808, 0.6081], ["O", 0.2362, 0.6255, 0.8525], ["O", 0.3975, 0.2786, 0.5408], ["Si", 0.8907, 0.3792, 0.9458], ["O", 0.6421, 0.7838, 0.6913], ["O", 0.8382, 0.5558, 0.8009], ["O", 0.9073, 0.212, 0.8393], ["O", 0.019, 0.7401, 0.6865], ["O", 0.3839, 0.5668, 0.7768], ["Si", 0.2656, 0.8028, 0.4891], ["Ge", 0.6829, 0.4977, 0.8647], ["O", 0.8646, 0.401, 0.6459], ["Ge", 0.089, 0.1033, 0.4702], ["O", 0.7978, 0.2109, 0.767], ["O", 0.3814, 0.4299, 0.8804], ["O", 0.056, 0.9204, 0.7369], ["O", 0.6759, 0.3864, 0.5388], ["O", 0.5509, 0.9393, 0.5426], ["Ge", 0.9008, 0.8523, 0.6654], ["Ge", 0.4011, 0.1344, 0.6375], ["O", 0.5305, 0.4466, 0.4728], ["O", 0.6244, 0.5568, 0.7552], ["O", 0.4939, 0.7949, 0.8842], ["O", 0.2634, 0.3833, 0.5912], ["Ge", 0.1126, 0.7016, 0.8696], ["O", 0.1346, 0.4357, 0.8902], ["O", 0.9844, 0.5892, 0.6308], ["Si", 0.4048, 0.2101, 0.5003], ["O", 0.808, 0.7945, 0.6334], ["Ge", 0.3397, 0.3998, 0.7817], ["Ge", 0.8921, 0.1324, 0.7974], ["O", 0.5372, 0.6217, 0.6465], ["O", 0.6155, 0.4545, 0.9067], ["O", 0.1175, 0.6116, 0.5425]]}, "structure_after_r2scan": {"lattice_angstrom": [[11.592, 0.0, 0.0], [0.0, 11.592, 0.0], [0.0, 0.0, 34.987]], "sites_fractional": [["Ge", 0.9817, 0.9449, 0.41], ["Ge", 0.2441, 0.2373, 0.4173], ["Ge", 0.0118, 0.4817, 0.4244], ["Ge", 0.251, 0.7724, 0.4017], ["Ge", 0.5396, 0.0037, 0.4159], ["Ge", 0.7298, 0.2267, 0.4159], ["Ge", 0.5522, 0.4922, 0.4258], ["Ge", 0.7113, 0.7317, 0.419], ["Ge", 0.1239, 0.3695, 0.3765], ["Sn", 0.3925, 0.1273, 0.3768], ["Ge", 0.1253, 0.8823, 0.3627], ["Sn", 0.3833, 0.5977, 0.3835], ["Ge", 0.6398, 0.3765, 0.3738], ["Sn", 0.8829, 0.1185, 0.3764], ["Ge", 0.626, 0.8639, 0.3717], ["Sn", 0.8974, 0.6491, 0.3876], ["Ge", 0.0039, 0.2514, 0.332], ["Ge", 0.2593, 0.0092, 0.3298], ["Ge", 0.0005, 0.7475, 0.3289], ["Ge", 0.2446, 0.4943, 0.3333], ["Ge", 0.5099, 0.2598, 0.3315], ["Ge", 0.7463, 0.9957, 0.3319], ["Ge", 0.494, 0.745, 0.3331], ["Ge", 0.7662, 0.5102, 0.335], ["Ge", 0.125, 0.125, 0.2913], ["Ge", 0.375, 0.375, 0.2913], ["Ge", 0.125, 0.625, 0.2913], ["Ge", 0.375, 0.875, 0.2913], ["Ge", 0.625, 0.125, 0.2913], ["Ge", 0.875, 0.375, 0.2913], ["Ge", 0.625, 0.625, 0.2913], ["Ge", 0.875, 0.875, 0.2913], ["Ge", 0.0041, 0.9959, 0.2512], ["Ge", 0.2459, 0.2541, 0.2512], ["Ge", 0.0041, 0.4959, 0.2512], ["Ge", 0.2459, 0.7541, 0.2512], ["Ge", 0.5041, 0.9959, 0.2512], ["Ge", 0.7459, 0.2541, 0.2512], ["Ge", 0.5041, 0.4959, 0.2512], ["Ge", 0.7459, 0.7541, 0.2512], ["Ge", 0.125, 0.375, 0.2084], ["Sn", 0.375, 0.125, 0.2084], ["Ge", 0.125, 0.875, 0.2084], ["Sn", 0.375, 0.625, 0.2084], ["Ge", 0.625, 0.375, 0.2084], ["Sn", 0.875, 0.125, 0.2084], ["Ge", 0.625, 0.875, 0.2084], ["Sn", 0.875, 0.625, 0.2084], ["Ge", 0.0041, 0.2541, 0.1657], ["Ge", 0.2459, 0.9959, 0.1657], ["Ge", 0.0041, 0.7541, 0.1657], ["Ge", 0.2459, 0.4959, 0.1657], ["Ge", 0.5041, 0.2541, 0.1657], ["Ge", 0.7459, 0.9959, 0.1657], ["Ge", 0.5041, 0.7541, 0.1657], ["Ge", 0.7459, 0.4959, 0.1657], ["Ge", 0.125, 0.125, 0.1256], ["Ge", 0.375, 0.375, 0.1256], ["Ge", 0.125, 0.625, 0.1256], ["Ge", 0.375, 0.875, 0.1256], ["Ge", 0.625, 0.125, 0.1256], ["Ge", 0.875, 0.375, 0.1256], ["Ge", 0.625, 0.625, 0.1256], ["Ge", 0.875, 0.875, 0.1256], ["Ge", 0.9989, 0.0017, 0.0873], ["Ge", 0.2514, 0.2535, 0.0809], ["Ge", 0.0035, 0.4934, 0.0875], ["Ge", 0.2475, 0.7599, 0.0845], ["Ge", 0.5052, 0.9995, 0.0803], ["Ge", 0.7408, 0.2539, 0.0844], ["Ge", 0.4945, 0.4987, 0.0847], ["Ge", 0.7459, 0.7536, 0.0875], ["Ge", 0.1202, 0.3848, 0.0421], ["Sn", 0.3779, 0.1258, 0.0301], ["Ge", 0.1249, 0.8911, 0.0455], ["Sn", 0.373, 0.6324, 0.0386], ["Ge", 0.6137, 0.3746, 0.0435], ["Sn", 0.8641, 0.1153, 0.0417], ["Ge", 0.6409, 0.8723, 0.0414], ["Sn", 0.8707, 0.6192, 0.0467], ["Ge", 0.0129, 0.2363, 0.0057], ["Ge", 0.2052, 0.0208, 0.9922], ["Ge", 0.9971, 0.7642, 0.0122], ["Ge", 0.1942, 0.5506, 0.0021], ["Ge", 0.5136, 0.2702, 0.9892], ["Ge", 0.7904, 0.9514, 0.9947], ["Ge", 0.5432, 0.7295, 0.0018], ["Ge", 0.7228, 0.5106, 0.0055], ["O", 0.6146, 0.1834, 0.5329], ["O", 0.4326, 0.6088, 0.9306], ["O", 0.7331, 0.6053, 0.6462], ["O", 0.5042, 0.2345, 0.4725], ["O", 0.8837, 0.4121, 0.4391], ["O", 0.9901, 0.6728, 0.837], ["O", 0.2945, 0.3185, 0.7426], ["O", 0.3651, 0.0806, 0.5028], ["O", 0.8545, 0.3594, 0.9001], ["O", 0.7089, 0.6264, 0.5142], ["O", 0.4902, 0.2021, 0.6065], ["Ge", 0.8047, 0.2966, 0.7226], ["Ge", 0.4617, 0.4675, 0.9198], ["O", 0.4541, 0.4617, 0.5765], ["O", 0.893, 0.4407, 0.5122], ["Ge", 0.6479, 0.0887, 0.9265], ["Si", 0.0337, 0.9385, 0.596], ["Ge", 0.2736, 0.8967, 0.6355], ["Ge", 0.112, 0.0483, 0.7551], ["Ge", 0.8921, 0.3154, 0.4823], ["O", 0.6678, 0.0298, 0.5952], ["O", 0.0124, 0.5144, 0.6933], ["Ge", 0.0339, 0.7544, 0.533], ["O", 0.6164, 0.1928, 0.9617], ["O", 0.2474, 0.8629, 0.4426], ["Si", 0.7125, 0.3292, 0.6431], ["O", 0.6598, 0.8648, 0.7603], ["Ge", 0.4869, 0.9397, 0.8669], ["O", 0.2956, 0.4919, 0.5213], ["Ge", 0.2368, 0.9005, 0.9061], ["Ge", 0.7153, 0.8943, 0.8073], ["O", 0.7012, 0.3708, 0.8408], ["O", 0.2084, 0.5001, 0.9541], ["Si", 0.4329, 0.7468, 0.9239], ["O", 0.1793, 0.9807, 0.9439], ["O", 0.9832, 0.4707, 0.949], ["Si", 0.0958, 0.5138, 0.9268], ["O", 0.4037, 0.0796, 0.749], ["Ge", 0.3265, 0.7078, 0.7471], ["O", 0.9312, 0.2582, 0.9629], ["O", 0.3854, 0.9966, 0.6369], ["Si", 0.0459, 0.6224, 0.6655], ["O", 0.1725, 0.9445, 0.6026], ["O", 0.2117, 0.9936, 0.7881], ["O", 0.0988, 0.6668, 0.9902], ["O", 0.1348, 0.8443, 0.5112], ["O", 0.5841, 0.799, 0.5997], ["O", 0.2429, 0.6713, 0.4764], ["O", 0.9831, 0.041, 0.5703], ["O", 0.1675, 0.1074, 0.4291], ["Si", 0.716, 0.8142, 0.7214], ["O", 0.7132, 0.8115, 0.4629], ["O", 0.8151, 0.9044, 0.7041], ["O", 0.7696, 0.4246, 0.9668], ["O", 0.7256, 0.2504, 0.6064], ["O", 0.1262, 0.8481, 0.8751], ["O", 0.18, 0.641, 0.6626], ["Ge", 0.6212, 0.1673, 0.5813], ["O", 0.3866, 0.6817, 0.7031], ["O", 0.6376, 0.9205, 0.8477], ["O", 0.1124, 0.1233, 0.515], ["O", 0.0957, 0.3524, 0.6416], ["O", 0.5254, 0.0291, 0.9066], ["O", 0.222, 0.8881, 0.6834], ["Ge", 0.7686, 0.4997, 0.5316], ["O", 0.7402, 0.9888, 0.9484], ["O", 0.9944, 0.2358, 0.455], ["O", 0.2972, 0.7796, 0.9285], ["O", 0.2307, 0.406, 0.8164], ["O", 0.9801, 0.9495, 0.6398], ["O", 0.1811, 0.1256, 0.7184], ["Ge", 0.1171, 0.8227, 0.711], ["O", 0.3318, 0.9699, 0.8763], ["Si", 0.8351, 0.5513, 0.6217], ["Ge", 0.9821, 0.3834, 0.6706], ["O", 0.9039, 0.2136, 0.5238], ["Si", 0.8542, 0.6537, 0.8298], ["Ge", 0.3384, 0.6466, 0.6569], ["O", 0.9452, 0.2785, 0.7031], ["O", 0.4443, 0.374, 0.9582], ["O", 0.3304, 0.7626, 0.6243], ["O", 0.3853, 0.8259, 0.7698], ["O", 0.6008, 0.4097, 0.6418], ["O", 0.1044, 0.4765, 0.4666], ["Ge", 0.5204, 0.5346, 0.7911], ["O", 0.7882, 0.596, 0.8666], ["O", 0.1308, 0.154, 0.9897], ["O", 0.919, 0.7364, 0.5023], ["O", 0.5051, 0.9496, 0.4616], ["O", 0.7936, 0.6964, 0.7284], ["Ge", 0.7622, 0.5697, 0.7524], ["O", 0.2823, 0.2727, 0.4656], ["O", 0.3542, 0.4965, 0.6481], ["O", 0.0115, 0.1385, 0.7755], ["Ge", 0.1767, 0.5573, 0.5007], ["O", 0.8232, 0.9975, 0.7988], ["O", 0.7517, 0.8602, 0.5422], ["Ge", 0.6338, 0.9062, 0.5689], ["Ge", 0.322, 0.1781, 0.7228], ["O", 0.4583, 0.9972, 0.819], ["O", 0.2416, 0.1866, 0.6203], ["O", 0.5053, 0.8032, 0.9593], ["Ge", 0.6168, 0.3059, 0.4981], ["O", 0.5676, 0.5806, 0.8348], ["Ge", 0.3619, 0.974, 0.7832], ["Si", 0.0116, 0.1579, 0.5458], ["O", 0.5863, 0.6415, 0.4268], ["O", 0.0669, 0.643, 0.9124], ["O", 0.7175, 0.2618, 0.6835], ["O", 0.002, 0.8132, 0.5779], ["O", 0.3572, 0.8524, 0.508], ["Ge", 0.2435, 0.4787, 0.8612], ["O", 0.8115, 0.5391, 0.5781], ["O", 0.6327, 0.6159, 0.9838], ["O", 0.4776, 0.3889, 0.7916], ["Si", 0.442, 0.9626, 0.5022], ["O", 0.3948, 0.2066, 0.6806], ["Ge", 0.6451, 0.7332, 0.6405], ["Ge", 0.785, 0.2715, 0.8674], ["O", 0.9968, 0.9807, 0.4597], ["Ge", 0.7704, 0.7616, 0.5051], ["Si", 0.3424, 0.4073, 0.554], ["O", 0.175, 0.7205, 0.743], ["Ge", 0.4881, 0.4921, 0.6238], ["O", 0.7913, 0.446, 0.7262], ["O", 0.7967, 0.7707, 0.8156], ["O", 0.7159, 0.1557, 0.8876], ["O", 0.7453, 0.2643, 0.4691], ["O", 0.9004, 0.8188, 0.4115], ["O", 0.063, 0.2473, 0.5771], ["O", 0.903, 0.8517, 0.9824], ["O", 0.6578, 0.0952, 0.4251], ["Si", 0.1617, 0.2914, 0.6053], ["O", 0.2266, 0.6268, 0.8512], ["O", 0.3793, 0.2881, 0.5336], ["Si", 0.8816, 0.3763, 0.9451], ["O", 0.623, 0.79, 0.6875], ["O", 0.8365, 0.5587, 0.795], ["O", 0.8856, 0.2163, 0.8352], ["O", 0.0015, 0.752, 0.6835], ["O", 0.3705, 0.5737, 0.7742], ["Si", 0.2456, 0.8085, 0.4857], ["Ge", 0.6704, 0.5029, 0.8633], ["O", 0.8422, 0.4133, 0.6424], ["Ge", 0.0697, 0.1102, 0.4672], ["O", 0.78, 0.2109, 0.7615], ["O", 0.3766, 0.4336, 0.879], ["O", 0.0409, 0.9291, 0.7346], ["O", 0.6658, 0.3931, 0.5372], ["O", 0.5236, 0.9539, 0.5394], ["Ge", 0.8808, 0.8623, 0.662], ["Ge", 0.3804, 0.1469, 0.6345], ["O", 0.5853, 0.442, 0.4717], ["O", 0.6095, 0.5754, 0.7545], ["O", 0.4826, 0.7921, 0.8834], ["O", 0.2404, 0.3867, 0.5849], ["Ge", 0.1028, 0.7021, 0.8687], ["O", 0.1267, 0.4352, 0.8888], ["O", 0.9648, 0.6015, 0.6286], ["Si", 0.3808, 0.2169, 0.4933], ["O", 0.7873, 0.8079, 0.6296], ["Ge", 0.3314, 0.4025, 0.7807], ["Ge", 0.8717, 0.1361, 0.7939], ["O", 0.5133, 0.635, 0.6394], ["O", 0.6069, 0.4638, 0.9059], ["O", 0.0956, 0.6169, 0.5384]]}, "definitions": "The barrier for holes is the channel's valence edge less the insulator's, and that for electrons is the insulator's conduction edge less the channel's. By our own rule, the glass's valence edge passes over one filled level for every 20 anions, which in oxides usually puts it 0.2 to 0.7 eV under the highest, and with nitrogen can put it further. Its conduction edge passes over up to as many empty levels that are spread over fewer than ten atoms.", "notes_on_the_results": {"caveats": ["The channel has next to no gap in this calculation, and any that the real one has would lower the barrier for electrons."]}, "run_times": ["r²SCAN and HSE06 on the channel's crystal in our DFT code (8 atoms): 55 s on 16 vCPUs (Intel Xeon).", "melt, quench and vibrations of the glass with PET-MAD, 6 runs (111 atoms): 1,515 to 1,641 s each on 4 vCPUs (AMD EPYC).", "r²SCAN relaxation of the glass in our DFT code, 6 runs (111 atoms): 100 to 684 s each on 16 vCPUs (AMD EPYC).", "levels of the glass in our DFT code, once with HSE06 and twice with dielectric-dependent PBE0, 6 runs (111 atoms): 326 to 715 s each on 16 vCPUs (AMD EPYC, Intel Xeon).", "melt and quench of the insulator on the channel with PET-MAD, 10 runs (254 atoms): 689 to 1,844 s each on 16 vCPUs (AMD EPYC, Intel Xeon).", "r²SCAN relaxation of the stack in our DFT code, 10 runs (254 atoms): 304 to 1,324 s each on 16 vCPUs (AMD EPYC, Intel Xeon)."]}